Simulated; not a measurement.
{"formula": "Rh5AuAl4", "space_group": "P4/mmm", "property": "Bader charges", "method": {"name": "r²SCAN, with Bader's analysis of the density", "program": "our DFT code", "known_error": "In our tests on over 100 crystals, our DFT code's and VASP's mean charges of an element differed by 0.01 e in the median, and by about 0.3 e at most, in perchlorates, where our DFT code's match a calculation with all the electrons."}, "notes": ["Sites are numbered by element in the order of the structure's list, and are given only where an element's atoms differ by 0.05 e or more.", "A Bader charge is not an oxidation state: in a salt it's usually smaller, and in an alloy it also counts how the atoms share the space.", "Our own script averages the atoms' charges, and gives any maximum of the density on a bond between two like atoms of a non-metal or metalloid to those atoms.", "Electrons between the atoms, as in an electride, count as an atom's unless the density has a maximum there.", "The values leave out spin–orbit coupling."], "values": {"mean_charges_e": {"Rh": -1.65, "Au": -0.21, "Al": 2.11}, "charges_of_unlike_sites_e": {"Rh1": -2.01, "Rh2": -1.95, "Rh3": -1.17}, "mean_basin_volumes_Å3": {"Rh": 20.0, "Au": 17.7, "Al": 4.9}}, "structure": {"cell": {"a": 2.968, "c": 15.594}, "sites": [["Rh", "1a", 0, 0, 0], ["Rh", "2g", 0, 0, 0.1895], ["Rh", "2g", 0, 0, 0.3771], ["Au", "1d", 0.5, 0.5, 0.5], ["Al", "2h", 0.5, 0.5, 0.0967], ["Al", "2h", 0.5, 0.5, 0.2908]], "relaxed_in": "r²SCAN", "starting_structure": "a calculated one from the Alexandria database"}, "ground_state": {"method": "r²SCAN", "program": "our DFT code", "energy_above_hull_meV_per_atom": 9, "magnetic_order": "none"}, "run_times": {"this_property": ["Our DFT code, r²SCAN single point with Bader charges (10 atoms, 676 k-points): 22 s on 4 vCPUs (AMD EPYC)."]}}